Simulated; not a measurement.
{"formula": "Ho5Si3B", "space_group": "P6_3/mcm", "property": "plasma frequency and Fermi velocity", "method": {"name": "r²SCAN", "program": "Our DFT code and BoltzTraP2 26.3.1", "known_error": "In our tests on 28 metals, its plasma frequencies missed the measured ones by 13% in the median and were mostly too high, most of all in the magnets Fe and FeSn, at 1.7 and 2.6 times the measured."}, "notes": ["BoltzTraP2 interpolated the bands from 15609 irreducible k-points. The sums over the Fermi surface are at 300 K, without spin–orbit coupling. The plasma frequency is Drude's, unscreened. All electrons are taken to have one mean free path λ, which isn't calculated. Correlations that make electrons heavier are left out.", "The remaining notes are on the crystal's structure and ground state.", "Ho is calculated as trivalent, with its 4f electrons held in the core, so their moment and levels are left out. Its PAW file is pslibrary's, regenerated with an added f projector that was set by agreement with VASP."], "structure": {"cell": {"a": 8.474, "c": 6.312}, "sites": [["Ho", "4d", "1/3", "2/3", 0], ["Ho", "6g", 0.2388, 0, 0.25], ["Si", "6g", 0.5999, 0, 0.25], ["B", "2b", 0, 0, 0]], "relaxed_in": "r²SCAN", "starting_structure": "a calculated one from the Materials Project"}, "values": {"plasma_frequency_eV": 2.3, "rms_fermi_velocity_1e5_m_per_s": 2.45, "resistivity_times_mean_free_path_1e-16_ohm_m2": 24.7, "lowest_plasma_frequency_eV": 1.68, "highest_plasma_frequency_eV": 3.19, "resistivity_times_mean_free_path_along_best_axis_1e-16_ohm_m2": 13.0, "resistivity_times_mean_free_path_along_worst_axis_1e-16_ohm_m2": 45.2}, "ground_state": {"method": "r²SCAN", "program": "our DFT code", "energy_above_hull_meV_per_atom": 160, "magnetic_order_without_4f_moments": "none"}, "notes_on_the_results": {"notes": ["The plasma frequency is 1.68 eV in the ab plane and 3.19 along c, with a root mean square of 2.30. On their own k-mesh, these sums have 0.74 states per eV and atom at the Fermi level.", "The resistivity times λ is 45.2 × 10⁻¹⁶ Ω m² in the ab plane and 13.0 along c, with a harmonic mean of 24.7."]}, "run_times": {"this_property": ["Our DFT code, r²SCAN single point with band energies, 29 runs (18 atoms, 175 k-points): from 13 s (bands at 60 k-points) to 95 s (bands at 1,419 k-points) on 16 vCPUs (AMD EPYC), summing to 27 min.", "BoltzTraP2, band interpolation and Boltzmann transport, 6 runs (18 atoms, 9 bands): from 4 s (35 irreducible k-points) to 53 s (2,112 irreducible k-points) on 4 vCPUs (AMD EPYC), summing to 83 s.", "BoltzTraP2, band interpolation and Boltzmann transport, 2 runs (18 atoms, 9 bands): 3.3 min (5,520 irreducible k-points) and 33 min (15,609 irreducible k-points) on 32 vCPUs.", "Together these used 26 vCPU-hours."]}}